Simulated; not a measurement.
{"formula": "Ca3PtGa3Ge2", "space_group": "P-62m", "property": "plasma frequency and Fermi velocity", "method": {"name": "r²SCAN", "program": "The DFT code and BoltzTraP2 26.3.1", "known_error": "In our tests on 28 metals, its plasma frequencies missed the measured ones by 13% in the median and were mostly too high, most of all in the magnets Fe and FeSn, at 1.7 and 2.6 times the measured."}, "notes": ["BoltzTraP2 interpolated the bands from 112 irreducible k-points. The sums over the Fermi surface are at 300 K, without spin–orbit coupling. The plasma frequency is Drude's, unscreened. All electrons are taken to have one mean free path λ, which isn't calculated. Correlations that make electrons heavier are left out."], "structure": {"cell": {"a": 6.96, "c": 4.321}, "sites": [["Ca", "3f", 0.423, 0, 0], ["Pt", "1a", 0, 0, 0], ["Ga", "3g", 0.7667, 0, 0.5], ["Ge", "2d", "1/3", "2/3", 0.5]], "relaxed_in": "r²SCAN", "starting_structure": "a calculated one from the Alexandria database"}, "values": {"plasma_frequency_eV": 3.4, "rms_fermi_velocity_1e5_m_per_s": 5.99, "resistivity_times_mean_free_path_1e-16_ohm_m2": 27.1, "lowest_plasma_frequency_eV": 2.96, "highest_plasma_frequency_eV": 3.6, "resistivity_times_mean_free_path_along_best_axis_1e-16_ohm_m2": 25.0, "resistivity_times_mean_free_path_along_worst_axis_1e-16_ohm_m2": 32.7}, "ground_state": {"method": "r²SCAN", "program": "dft", "energy_above_hull_meV_per_atom": 0, "magnetic_order": "none"}, "notes_on_the_results": {"notes": ["The plasma frequency is 3.60 eV in the ab plane and 2.96 along c, with a root mean square of 3.40. On their own k-mesh, these sums have 0.25 states per eV and atom at the Fermi level.", "The resistivity times λ is 25.0 × 10⁻¹⁶ Ω m² in the ab plane and 32.7 along c, with a harmonic mean of 27.1."]}, "run_times": {"this_property": ["r²SCAN single point with band energies, 2 runs (9 atoms, 324 k-points): 21 s (bands at 48 k-points) and 40 s (bands at 112 k-points) on 4 vCPUs (AMD EPYC).", "r²SCAN single point with band energies (9 atoms, 324 k-points, bands at 320 k-points): 18 s on 16 vCPUs (AMD EPYC).", "BoltzTraP2, band interpolation and Boltzmann transport, 2 runs (9 atoms): 6 s (3 bands, 48 irreducible k-points) and 9 s (4 bands, 112 irreducible k-points) on 4 vCPUs (Intel Xeon).", "Together these used 9.9 vCPU-minutes."]}}